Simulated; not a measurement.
{"formula": "Na2U2HfS6", "space_group": "C2/m", "property": "band gap", "method": {"name": "HSE06, without phonons or spin–orbit coupling", "program": "dft", "known_error": "We have no test on such magnets, and in our tests on four magnetic dioxides of actinides HSE06 missed the measured gap by 0.3 eV on average."}, "notes": ["The least direct gap is taken within one spin.", "HSE06 with spin–orbit coupling isn't set up here for magnets.", "Spin–orbit coupling, which is left out, splits a partly filled f shell, and may change this gap markedly.", "Coordinates of k are in the reciprocal axes of the conventional cell.", "The remaining notes are on the crystal's structure and ground state.", "A partly filled 5f shell has several states in r²SCAN, and a calculation can end in one that is up to 0.1 eV per atom above the lowest, with another gap and another ranking of the magnetic orders.", "The ground state's moments on uranium are the spins alone, without the orbital moments that spin–orbit coupling brings. The real moments on uranium, and their order, may be quite different, or they may vanish.", "r²SCAN puts the filled 5f levels of uranium too high and the empty ones too low, which can close a gap, and then makes its magnetic order unreliable.", "r²SCAN can give a metal moments that are too large, or that the real one lacks, and can choose the wrong order."], "caution": "The crystal's structure or ground state is in some doubt; see the notes after the results.", "values": {"band_gap_eV": 0.45, "gap_type": "indirect", "valence_top_at": "Γ", "conduction_bottom_at": "zone-boundary point k = (0, 1, 0)", "least_direct_gap_eV": 0.54, "least_direct_gap_at": "zone-boundary point k = (0, 1, 0)", "band_gap_with_spin_orbit_eV": null}, "structure": {"cell": {"a": 6.891, "b": 11.728, "c": 7.06, "beta": 108.6}, "sites": [["Na", "4g", 0, 0.1681, 0], ["U", "4h", 0, 0.3355, 0.5], ["Hf", "2c", 0, 0, 0.5], ["S", "4i", 0.2299, 0, 0.2768], ["S", "8j", 0.2279, 0.1571, 0.7221]], "relaxed_in": "r²SCAN", "starting_structure": "a calculated one from the Alexandria database"}, "ground_state": {"method": "r²SCAN", "program": "dft", "energy_above_hull_meV_per_atom": 57, "band_gap_eV": 0.0, "band_gap_with_spin_orbit_eV": 0.0, "magnetic_order": "ferromagnetic", "kind_of_order_is_decided_in_this_method": false}, "notes_on_the_results": {"notes": ["Both edges belong to the majority spin.", "The remaining notes are on the crystal's structure and ground state.", "The magnetic order is undecided, since an order that lay near or below parallel spins in rougher runs has no final run on this structure.", "The ground state's bands, in r²SCAN, touch or overlap only slightly, and that functional can close a real gap."]}, "run_times": {"this_property": ["HSE06 single point with band energies, 3 runs (11 atoms, 4×4×4 k-mesh, spin-polarised): from 6.8 min to 28 min (both of those: bands at 1 k-point) on 32 vCPUs, summing to 61 min.", "PBEsol+U single point, 2 runs (11 atoms, 12 k-points, spin-polarised): 8 to 50 s each on 4 vCPUs (AMD EPYC).", "PBEsol+U search for the lowest filling of the orbitals (11 atoms, 12 k-points, spin-polarised, light settings): 53 s on 4 vCPUs (AMD EPYC).", "Together these used 33 vCPU-hours."]}}